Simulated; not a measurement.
{"formula": "IrAl3", "space_group": "P6_3/mmc", "property": "orbital make-up of the electronic states", "method": {"name": "r²SCAN, with Löwdin's projections of the states", "program": "our DFT code", "known_error": "In our tests on 61 crystals, our DFT code and VASP agreed within 0.05 eV on a centre and 1 point on a share nine times in ten, but another choice of orbitals often changes a share by 10 to 60% of itself, and typically moves a centre by 0.1 eV, or by 0.3 for an early metal's d and 0.7 for a metal's p."}, "notes": ["Our DFT code projects the states on free atoms' orbitals, made orthogonal by Löwdin's method, and our own script averages over energy, so counts and shares are approximate.", "A shell's centre is the mean energy of the middle 80% of its filled states, over all its element's atoms, and its marks are the means around their 10% and 90% points. Its count includes its share of the bonds, so a formally empty shell has one too.", "Energies are from the Fermi level, and states are counted down to −12 eV, or −17 for Al 3p. A shell may have gaps between its marks, so its centre is a mean and needn't be a level. Weight in a distant band can pull a mark far out, and the centre too.", "Densities of states are of both spins, and are converged to about 5%, except beside narrow peaks and in dips. Those at the Fermi level are averaged over about 0.1 eV, so beside a steep edge they take in its tail.", "The rest of the states lies in shells that aren't named, such as most elements' outer s, or in no orbital, as between the atoms. Most metals' empty p shells aren't projected on, so their neighbours' counts and shares take in part of that weight.", "These states are calculated without spin–orbit coupling, which would split Ir 5d."], "structure": {"cell": {"a": 4.271, "c": 7.744}, "sites": [["Ir", "2c", "1/3", "2/3", 0.25], ["Al", "2b", 0, 0, 0.25], ["Al", "4f", "1/3", "2/3", 0.5798]], "relaxed_in": "r²SCAN", "starting_structure": "a calculated one from the Alexandria database"}, "values": {"filled_shells": {"Ir 5d": {"electrons_per_atom": 8.2, "centre_eV": -4.49, "lower_mark_eV": -6.6, "upper_mark_eV": -2.5}, "Al 3p": {"electrons_per_atom": 2.2, "centre_eV": -5.09, "lower_mark_eV": -9.4, "upper_mark_eV": -1.6}}, "states_at_the_fermi_level_per_eV_per_atom": 0.22, "mean_states_per_eV_per_atom_in_ranges_from_the_fermi_level": {"−1.5 to 0 eV": 0.14, "−0.3 to 0 eV": 0.17, "0 to 0.3 eV": 0.23, "0 to 1.5 eV": 0.34}, "shares_at_the_fermi_level_percent": {"Al 3p": 52, "Ir 5d": 22, "the rest": 26}, "states_at_the_fermi_level_per_eV_per_atom_of_its_element": {"Ir 5d": 0.2, "Al 3p": 0.15}}, "ground_state": {"method": "r²SCAN", "program": "our DFT code", "energy_above_hull_meV_per_atom": 0, "magnetic_order": "none"}, "notes_on_the_results": {"notes": ["Within 1.5 eV of the Fermi level the density of states, per eV and atom and averaged over about 0.1 eV, is highest (0.52) at +1.00 eV. Within 1.5 eV of the Fermi level it is lowest (0.079) at −0.40 eV.", "The remaining notes are on the crystal's structure and ground state.", "The crystal's relaxation began in space group Pnma with 16 atoms in the primitive cell, and ended within 0.03 Å of the higher symmetry of space group P6_3/mmc."]}, "run_times": {"this_property": ["Our DFT code, r²SCAN single point with density of states (8 atoms, 500 k-points, 2,916-point k-mesh for the density of states): 17 s on 4 vCPUs (AMD EPYC)."]}}